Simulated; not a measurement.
{"formula": "Ba2Cu3O2Se2", "space_group": "I4/mmm", "property": "Bader charges", "method": {"name": "r²SCAN, with Bader's analysis of the density", "program": "our DFT code", "known_error": "In our tests on over 100 crystals, our DFT code's and VASP's mean charges of an element differed by 0.01 e in the median, and by about 0.3 e at most, in perchlorates, where our DFT code's match a calculation with all the electrons."}, "notes": ["Sites are numbered by element in the order of the structure's list, and are given only where an element's atoms differ by 0.05 e or more.", "A Bader charge is not an oxidation state: in a salt it's usually smaller, and in an alloy it also counts how the atoms share the space.", "Our own script averages the atoms' charges, and gives any maximum of the density on a bond between two like atoms of a non-metal or metalloid to those atoms.", "Electrons between the atoms, as in an electride, count as an atom's unless the density has a maximum there.", "The remaining notes are on the crystal's structure and ground state.", "r²SCAN binds monovalent Cu in oxides too weakly against divalent Cu and the metal, by about 0.1 eV for each Cu atom in our test against measurement. So it makes Cu₂O unstable against CuO and Cu, though the real one is stable."], "caution": "The crystal's structure or ground state is in some doubt; see the notes after the results.", "values": {"mean_charges_e": {"Ba": 1.47, "Cu": 0.55, "O": -1.28, "Se": -1.01}, "charges_of_unlike_sites_e": {"Cu1": 0.9, "Cu2": 0.38}, "mean_basin_volumes_Å3": {"Ba": 23.6, "Cu": 13.1, "O": 12.7, "Se": 26.8}}, "structure": {"cell": {"a": 4.062, "c": 20.088}, "sites": [["Ba", "4e", 0, 0, 0.4105], ["Cu", "2a", 0, 0, 0], ["Cu", "4d", 0, 0.5, 0.25], ["O", "4c", 0, 0.5, 0], ["Se", "4e", 0, 0, 0.1782]], "relaxed_in": "r²SCAN", "starting_structure": "a calculated one from the Alexandria database"}, "ground_state": {"method": "r²SCAN", "program": "our DFT code", "energy_above_hull_meV_per_atom": 20, "magnetic_order": "antiferromagnetic"}, "notes_on_the_results": {"notes": ["The remaining notes are on the crystal's structure and ground state.", "Only some starts reach its moments, and DFT often gives such a metal moments that the real one lacks, so this one's may not be real."]}, "run_times": {"this_property": ["Our DFT code, r²SCAN single point with Bader charges (18 atoms, 280 k-points, spin-polarised): 89 s on 16 vCPUs (AMD EPYC)."]}}